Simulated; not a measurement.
{"formula": "C7H6AgN5", "space_group": "P2_1/c", "property": "effective masses", "method": {"name": "r²SCAN+rVV10 without spin–orbit coupling or phonons, as the bare bands' conductivity masses, averaged over each edge's carriers at 300 K", "program": "The DFT code and BoltzTraP2 26.3.1", "known_error": "We have no test on bands as narrow as its holes', whose masses depend strongly on the functional, and whose real carriers often hop as small polarons, while in our tests the electrons' masses of 12 semiconductors were 8% off HSE06's."}, "notes": ["The layers lie in the bc plane.", "A carrier's mass is the harmonic mean over directions.", "The distance to the next band is the least at one k-point, among the states within 0.1 eV of the edge.", "Coordinates of k are in the reciprocal axes of the conventional cell.", "The remaining notes are on the crystal's structure and ground state.", "The gap in r²SCAN+rVV10 is typically 20 to 30% too narrow, by our tests."], "caution": "Some of these results are doubtful; see the notes after them.", "structure": {"cell": {"a": 9.587, "b": 6.454, "c": 12.565, "beta": 106.68}, "sites": [["Ag", "4e", 0.0883, 0.1836, 0.285], ["C", "4e", 0.1314, 0.226, 0.5461], ["C", "4e", 0.2878, 0.1977, 0.5839], ["C", "4e", 0.3547, 0.1197, 0.6903], ["C", "4e", 0.3759, 0.248, 0.0167], ["C", "4e", 0.4081, 0.6567, 0.8378], ["C", "4e", 0.4744, 0.7303, 0.9454], ["C", "4e", 0.4959, 0.6009, 0.7705], ["N", "4e", 0.0464, 0.2365, 0.1119], ["N", "4e", 0.0479, 0.2246, 0.4405], ["N", "4e", 0.09, 0.7143, 0.4551], ["N", "4e", 0.0892, 0.737, 0.5571], ["N", "4e", 0.2575, 0.6372, 0.7987], ["H", "4e", 0.2055, 0.7153, 0.8466], ["H", "4e", 0.2158, 0.6678, 0.7158], ["H", "4e", 0.2876, 0.0701, 0.7422], ["H", "4e", 0.3268, 0.1838, 0.9346], ["H", "4e", 0.4071, 0.7279, 0.4983], ["H", "4e", 0.4454, 0.5417, 0.6877]], "relaxed_in": "r²SCAN+rVV10", "starting_structure": "a measured one from the Crystallography Open Database"}, "values": {"electron_mass_mₑ": 1.6, "electron_masses_by_direction_mₑ": {"normal to the bc plane": 0.91, "along c": 1.6, "along b": 5.3}, "electron_mass_within_layers_mₑ": 2.5, "electron_density_of_states_mass_mₑ": 1.9, "effective_density_of_conduction_states_at_300_K_per_cm3": 6.8e+19, "conduction_bottom_at": "Γ", "distance_to_the_next_conduction_band_eV": 0.08, "hole_mass_mₑ": 12, "hole_masses_by_direction_mₑ": {"at 8° from the normal to the bc plane": 5.6, "along b": 20, "at 8° from c": 36}, "hole_mass_within_layers_mₑ": 25, "hole_density_of_states_mass_mₑ": 15, "effective_density_of_valence_states_at_300_K_per_cm3": 1.4e+21, "valence_top_at": "near k = (0.2, 0.17, 0.03)", "distance_to_the_next_valence_band_eV": 0.0}, "ground_state": {"method": "r²SCAN+rVV10", "program": "dft", "energy_above_hull_meV_per_atom": 246, "magnetic_order": "none"}, "notes_on_the_results": {"notes": ["HSE06 puts the valence top at Γ, so the holes' masses may differ from these.", "The remaining notes are on the crystal's structure and ground state.", "Its volume ends 7% smaller than in the measured structure from which it began. The calculation leaves out thermal and zero-point expansion."]}, "run_times": {"this_property": ["r²SCAN+rVV10 single point with band energies, 7 runs (76 atoms, 12 k-points): from 10 s (bands at 1 k-point) to 1.8 min (bands at 320 k-points) on 16 vCPUs (AMD EPYC), summing to 5.8 min.", "BoltzTraP2, band interpolation and Boltzmann transport (76 atoms, 9 bands, 457 irreducible k-points): 9 s on 4 vCPUs (AMD EPYC).", "Together these used 93 vCPU-minutes."]}}